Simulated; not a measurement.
{"formula": "TaRuAs", "space_group": "F-43m", "property": "doping limits", "method": {"name": "r²SCAN supercells of the charged native defects, at one k-point, corrected for their size, and set against HSE06's band edges", "program": "VASP 6.6.1, with our DFT code for the band edges and the permittivity, and pydefect 0.10.1 for the correction", "known_error": "Where two crystals' limits differed by 0.75 eV or more, the one with the lower value had reached the higher measured carrier density in 26 of 26 p-type pairs, mostly against three oxides, and 36 of 47 n-type ones, and in wide gaps the limits can be too hopeful by 0.7 eV or more."}, "notes": ["A limit is the Fermi level at which the first of these native defects costs nothing, and says nothing of whether a dopant dissolves or is shallow."], "structure": {"cell": {"a": 5.934}, "sites": [["Ta", "4a", 0, 0, 0], ["Ru", "4c", 0.25, 0.25, 0.25], ["As", "4b", 0.5, 0.5, 0.5]], "relaxed_in": "r²SCAN", "starting_structure": "a calculated one from the Alexandria database"}, "values": {"host_band_gap_eV": 1.33, "p_type_limit_above_valence_band_eV": -0.06, "n_type_limit_below_conduction_band_eV": -0.13, "growth_for_these_limits": "the best for each doping"}, "ground_state": {"method": "r²SCAN", "program": "our DFT code", "energy_above_hull_meV_per_atom": 0, "magnetic_order": "none"}, "notes_on_the_results": {"notes": ["The limits are from vacancies of Ta, Ru and As; interstitial Ta, Ru and As; the antisites Ta on Ru, Ta on As, Ru on Ta, Ru on As, As on Ta and As on Ru. Net charges are in brackets, with any spin. The elements' usual charges are no guide here, so each is taken with its electrons paired at growing charges of both signs, up to one that is too great for it, and beyond 4 only as far as its ions' full charges lead. Unpaired electrons are tried where one of those states has a level for them. A listed state needn't be the defect's stable one anywhere in the gap, and at a high charge may include carriers that the host traps beside it. A defect that rebuilds its bonds in a way that wasn't calculated may cost less, which would make a limit too hopeful. The supercell has 48 atoms, and its images lie 10.3 Å apart. There, at one mean-value k-point, away from Γ, VASP relaxed 179 defect structures with PBEsol, and then, with r²SCAN, each defect's best at each charge that it held. A relaxation stops, often at its first step in the second functional, once it is predicted to gain under 4 meV more in the first or 8 meV in the second, and that gain is counted. One that runs out of steps may have up to 50 meV left. The size correction (after Kumagai and Oba) uses a static permittivity of 29.", "Aligned by the mean electrostatic potential, HSE06's valence-band top lies 0.28 eV below r²SCAN's, and its conduction-band bottom 0.18 eV above r²SCAN's, whose gap is 0.87 eV with the supercell's settings. These values leave out spin–orbit coupling, which narrows the ground state's gap by 0.02 eV. The chemical potentials are bounded by the crystal's competing phases, calculated in our DFT code with r²SCAN at 0 K. Any lower form of its own formula is ignored.", "p-type limit: −0.06 eV, counted from the valence-band top into the gap, and so inside the band. Only with the Fermi level there would interstitial Ru (2+) cost nothing. By HSE06's edges that is too near the edge to tell whether p-type doping is hindered. This is in the growth that favours p-type doping most, with chemical potentials, counted from the elements at 0 K, of −0.74 eV for Ta, −0.30 eV for Ru and −0.53 eV for As, in equilibrium with solid RuAs₂ from the Materials Project and solid TaAs from the Materials Project.", "In that growth, with the Fermi level at the valence-band top, the formation energies, in the order in which the donors would pin it, are 0.12 eV for interstitial Ru (2+), 0.43 eV for interstitial Ru (3+, spin 1/2), 0.81 eV for interstitial Ta (5+), 0.85 eV for interstitial Ru (4+), 1.07 eV for interstitial Ta (4+, spin 1/2), 0.72 eV for Ru on Ta (2+, spin 1/2), 0.86 eV for the Ru vacancy (2+), 1.40 eV for the Ru vacancy (3+, spin 1/2), 1.49 eV for interstitial Ta (3+, spin 1), 2.10 eV for the Ru vacancy (4+), 0.54 eV for Ru on Ta (+, spin 1), 1.69 eV for interstitial As (3+), 2.56 eV for As on Ta (4+), 2.57 eV for the Ta vacancy (4+, spin 3/2), 1.99 eV for the Ta vacancy (3+, spin 1), 2.86 eV for Ta on Ru (4+, spin 1/2), 1.45 eV for As on Ta (2+), 2.96 eV for As on Ru (4+, spin 1/2), 1.50 eV for the Ta vacancy (2+, spin 1/2), 2.36 eV for Ru on As (3+), 4.89 eV for Ta on As (6+), 4.23 eV for Ta on As (5+, spin 1/2), 3.70 eV for Ta on As (4+, spin 1), 3.08 eV for Ta on Ru (3+), 2.07 eV for interstitial Ta (2+, spin 3/2), 3.18 eV for As on Ru (3+), 3.31 eV for Ta on As (3+, spin 3/2), 1.14 eV for the Ta vacancy (+), 1.22 eV for As on Ta (+, spin 1/2), 2.60 eV for interstitial As (2+, spin 1/2), 2.83 eV for Ru on As (2+, spin 1/2), 3.09 eV for Ta on As (2+, spin 1), 3.78 eV for As on Ru (2+, spin 1/2), 3.91 eV for Ta on Ru (2+, spin 1/2), 3.00 eV for interstitial Ta (+, spin 1), 3.06 eV for Ta on As (+, spin 1/2), 3.28 eV for Ru on As (+, spin 1), 3.42 eV for interstitial As (+), 3.91 eV for the As vacancy (+), 4.61 eV for As on Ru (+) and 4.63 eV for Ta on Ru (+). Where a defect costs more at a greater charge, by these energies it never takes that charge with the Fermi level in the gap. For a lower form of Ta on Ru (4+, spin 1/2) there is only a rough estimate from PBEsol, by which it would pin the Fermi level later. Interstitial Ru (2+) has 4 Ta at 2.65 Å, 4 As at 2.68 Å and 6 Ru at 2.92 Å.", "n-type limit: −0.13 eV, counted from the conduction-band bottom into the gap, and so inside the band. Only with the Fermi level there would the Ta vacancy (5−) cost nothing. By HSE06's edges that is too near the edge to tell whether n-type doping is hindered. This is in the growth that favours n-type doping most, with chemical potentials, counted from the elements at 0 K, of −0.58 eV for Ta, −0.30 eV for Ru and −0.70 eV for As, in equilibrium with solid TaAs from the Materials Project and solid Ta₃Ru₅ (structure by analogy). The limit depends on how stable solid Ta₃Ru₅ really is, for which only a predicted structure was used.", "In that growth, with the Fermi level at the conduction-band bottom, the formation energies, in the order in which the acceptors would pin it, are 0.65 eV for the Ta vacancy (5−), 0.40 eV for As on Ta (2−), 0.87 eV for the Ta vacancy (4−, spin 1/2), 1.14 eV for the Ta vacancy (3−, spin 1), 2.42 eV for Ru on As (4−, spin 3/2), 1.85 eV for Ru on Ta (3−), 2.54 eV for As on Ta (4−), 1.39 eV for the Ta vacancy (2−, spin 3/2), 2.97 eV for Ta on As (4−), 2.54 eV for Ru on As (3−, spin 1), 0.89 eV for As on Ta (−, spin 1/2), 3.54 eV for the As vacancy (4−, spin 1/2), 2.81 eV for Ta on As (3−, spin 1/2), 2.18 eV for Ru on Ta (2−, spin 1/2), 5.65 eV for As on Ru (5−), 3.44 eV for Ta on Ru (3−), 3.55 eV for the As vacancy (3−, spin 1), 5.49 eV for As on Ru (4−, spin 1/2), 2.76 eV for Ru on As (2−, spin 1/2), 2.77 eV for Ta on As (2−, spin 1), 1.40 eV for Ru on Ta (−), 1.77 eV for the Ta vacancy (−, spin 1), 5.44 eV for As on Ru (3−), 3.72 eV for the As vacancy (2−, spin 1/2), 3.82 eV for Ta on Ru (2−, spin 1/2), 5.22 eV for interstitial As (2−, spin 1/2), 5.76 eV for As on Ru (2−, spin 1/2), 2.93 eV for Ta on As (−, spin 1/2), 3.10 eV for Ru on As (−), 3.71 eV for interstitial Ta (−), 4.01 eV for the As vacancy (−), 4.30 eV for Ta on Ru (−, spin 1), 4.82 eV for interstitial As (−) and 5.76 eV for As on Ru (−). Where a defect costs more at a greater charge, by these energies it never takes that charge with the Fermi level in the gap. Around the Ta vacancy (5−), its 4 nearest Ru (at first 2.57 Å away) move about 0.15 Å outwards, and its 6 nearest As (at first 2.97 Å away) move about 0.1 Å inwards.", "The As vacancy (3+), the As vacancy (2+), Ta on As (8+), Ta on As (7+), Ru on Ta (3+), Ru on As (5+), Ru on As (4+) and As on Ta (3+) are left out, since each doesn't hold that charge here, and takes electrons from the valence band or from distant atoms. The Ru vacancy (2−), the Ru vacancy (−), interstitial Ta (3−), interstitial Ta (2−), interstitial Ru (2−), interstitial Ru (−), interstitial As (3−), As on Ta (6−), As on Ta (3−) and As on Ta (5−) are left out, since each doesn't hold that charge here, and gives electrons to the conduction band or to distant atoms. Whether a defect holds a charge was tested only in PBEsol or r²SCAN, so a state that is left out might be held with the Fermi level between r²SCAN's band edge and HSE06's. Both limits lie beyond r²SCAN's own band edges, so such a state could pin the Fermi level sooner. A hole or an electron in a wide orbital that is made of a band's own states is taken to move with that band's edge from r²SCAN to HSE06. The formation energies above include that change, which is 0.56 eV for the Ta vacancy (3+, spin 1), 0.28 eV for the Ta vacancy (2+, spin 1/2), 0.84 eV for the Ta vacancy (4+, spin 3/2), 0.56 eV for the Ru vacancy (4+), 0.28 eV for the Ru vacancy (3+, spin 1/2), 0.56 eV for interstitial Ru (4+), 0.28 eV for interstitial Ru (3+, spin 1/2), 0.56 eV for Ta on As (2+, spin 1), 1.12 eV for Ta on As (4+, spin 1), 1.68 eV for Ta on As (6+), 0.84 eV for Ta on As (3+, spin 3/2), 0.28 eV for Ta on As (+, spin 1/2), 1.40 eV for Ta on As (5+, spin 1/2), 0.28 eV for Ru on Ta (2+, spin 1/2), 0.56 eV for As on Ta (2+), 1.12 eV for As on Ta (4+), 0.28 eV for As on Ta (+, spin 1/2), 0.18 eV for interstitial As (2−, spin 1/2) and 0.18 eV for Ta on As (−, spin 1/2).", "The remaining notes are on the crystal's structure and ground state.", "At its size, the gap in r²SCAN is typically 20 to 40% too narrow, by our tests, and can be under half the real one."]}, "run_times": {"this_property": ["Our DFT code, r²SCAN single point (3 atoms, 6×6×6 k-mesh): 5 s on 4 vCPUs (Intel Xeon).", "Our DFT code, HSE06 single point with band energies (3 atoms, 7×7×7 k-mesh, bands at 4 k-points): 38 s on 16 vCPUs (AMD EPYC).", "Our DFT code, r²SCAN single point with band energies (3 atoms, 7×7×7 k-mesh, bands at 4 k-points): 4 s on 4 vCPUs (AMD EPYC).", "Our DFT code, r²SCAN DFPT Γ-point phonons, permittivity and Born charges with their ground state (3 atoms, 432 k-points, further k-points of its own for the field's response): 23 s on 4 vCPUs (AMD EPYC).", "pydefect, finite-size charge corrections, 280 runs: 2 to 5 s each on 4 vCPUs, summing to 13 min.", "Its runs, timed or not, include those on the perfect crystal, and any on an element, but not those behind its hull of competing phases."]}}